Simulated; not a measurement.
{"film": "amorphous In–Ga oxide (In:Ga = 3:1)", "defect": "a proton", "series": "Protons in whole cells of amorphous In–Ga–Zn oxides, from film to film", "method": "Plane-wave PAW DFT in our DFT code, at the one k-point (¼, ¼, ¼) and at the film's own fixed lattice. r²SCAN found the structures, with the middle of a smooth cutoff at 330 eV in the searches and then at 540 eV. HSE06, DD-PBE0 and HISS are single points at those structures, at 510 eV. DD-PBE0 has 1/ε∞ = 0.255 of exact exchange, by the film's calculated ε∞, and HISS is a double range-separated hybrid. An even number of electrons was relaxed without spin, and then tested for a lower magnetic state in r²SCAN, but not in the hybrids. \"HSE06, relaxed\" has each structure converged again in HSE06. The search alone was at the k-point (½, ½, ½). A site is named by the metals about its O in the perfect film. The proton was relaxed from three starts on every O, and from more on the lower ones, with no anneal of the film. The hydride was relaxed in holes throughout the cell, and again about the lowest. A minimum or a hop wasn't kept if its atoms that move over 0.5 Å are 20 or more, and form a chain across the cell, and so join their own images. A glass can relax for good when it's disturbed. So at low or limiting minima the defect was undone and the film relaxed, and any gain of over 0.05 eV was added back there, and at each minimum that is nearer to that film than to the first. That test can miss a gain, so a low site may still owe some of its depth to one. It can also find a gain that a form hadn't taken, which puts that form too high. At −1, H was also searched throughout the cell as a hydroxyl beside two electrons that metals trap, mostly by drawing two metals together as the O between them made way. That search was at (¼, ¼, ¼), and passed over any form whose undoing left the glass itself lower. Each such form has its own correction for images. It had no hops, so how fast it arises is unknown. The table's energies are r²SCAN single points at 540 eV on the search's structures. An O's lowest minimum may also be one that the search for hops came upon, and the low sites were searched hardest. The cell's lowest were relaxed again at 540 eV. A linear fit of ours, of the hybrids' energies to interatomic distances, then picked any further minima of charge +1 that a hybrid might put under the lowest, and up to three of those were converged too. One was passed over if it lay in another relaxed film, or if its own or a neighbour's undoing showed a gain in r²SCAN, or by that fit one of over half its depth in a hybrid. No value is the fit's. A formation energy has the Fermi level at the same method's conduction edge, with the atoms at rest, counts O from ½O₂ and H from ½H₂, and has Kumagai and Oba's correction for a charge's images, as the mean over the cell's converged structures at that charge. The level is the Fermi level at which the lowest forms that were found at the two charges tie, wherever they lie in the cell. It's counted from that edge, so one in the gap is negative. Lengths, charges and harmonic wavenumbers are r²SCAN's. In, Ga and Zn count as bonded to O within 2.65, 2.35 and 2.5 Å, and to H within 2.45, 2.2 and 2.25. A bond to O is broken or made if it passes that by 0.15 Å on both sides.", "film's_making": "The film is modelled by 8 cubic, periodic and stoichiometric cells of 180 atoms, with no surface and no hydrogen of their own. A learned potential cooled each from a melt, at 10 K/ps from 1,900 to 700 K, at no pressure. r²SCAN relaxed the cells to zero pressure, though a cube keeps a shear stress of about 1 GPa, and aged them: it put a vacancy (neutral, and +2) or a proton at each O, or a hydride beside each metal atom, relaxed, undid that and relaxed again, and kept any form that was over 0.04 eV lower with no O–O or metal–metal bond. A wider search can still find lower ones. A sputtered or ALD film isn't made so, and its structure may differ.", "known_errors": "In six cells of different compositions, r²SCAN's search for the proton went on with more starts at every O and about 70% more hops, which lowered the lowest site in one, by 0.06 eV. An anneal by a learned potential, of 32 ps at up to 900 K, then led to a deeper site in two, by 0.12 and 0.18 eV (9 and 15% of the long-range barrier), or in all six, by up to 0.5, if changes that span the cell count. None of those cells was of lowered density. Some of a site's depth in a hybrid may be a gain of the film's that r²SCAN lacks. The remaining tests were of defects at single sites in such films. Forms in five compositions were relaxed again in cells eight times as large, in r²SCAN at the lower cutoff and with no new search. Some bare vacancies then gave their electrons to the band, and fell by 0.4 to 1.5 eV (30% of r²SCAN's gap or more), so the small cell can hold forms that a film wouldn't. They were all three neutral ones whose filled level lay within 0.3 eV of the conduction edge, three of 13 from there to 0.7, and seven of nine at +1 within 0.6, but none of 13 deeper forms. With electrons kept at the defect, 39 levels moved by 0.05 eV (root mean square; 4% of that gap), and 81 formation energies by 0.06, but 20 others, in which more than five atoms move over 0.5 Å, by 0.18 (15%). At the same structures, 16 r²SCAN levels differed in VASP by 0.04 eV, and 40 formation energies by 0.07 (root mean squares; 3 and 5% of the gap). From each method's conduction edge, 29 levels lay on average 0.57 eV higher in r²SCAN than in the RPA with G₀W₀'s edge, and 0.40 higher in HSE06 (19 and 14% of G₀W₀'s gap). DD-PBE0's and HISS's differed from the RPA's by 2 and 5% of it (root mean squares), though their gaps are 17% wider. Those tests were made before the hydroxyl was searched at −1. With about twice the starts its energy stayed within 0.05 eV at 17 of 24 sites, fell at six, by up to 0.3 eV (about 25% of r²SCAN's gap), and rose at one, by 0.4. A site then also starts from the whole cell's other minima, which lowered about one in eight, by a median of 0.3 eV and up to 1.2. Others may be missed by as much. In cells eight times as large, 20 forms with two electrons trapped beside one H were relaxed again too. Five of the nine whose filled level lay over r²SCAN's conduction edge or within 0.3 eV of it gave them to the band, but none of 11 deeper ones. With their electrons kept, their levels moved by 0.05 eV (root mean square; 3% of r²SCAN's gap). With the hydroxyl, 13 r²SCAN levels differed in VASP by 0.02 eV (2% of the gap), and 11 lay on average 0.57 eV over the RPA's, HSE06's 0.36 over, DD-PBE0's 0.04 under and HISS's 0.06 over (19, 12, 1 and 2% of G₀W₀'s gap). The correction for images puts its whole charge at the H, which by a model of two point charges lowers its level by about 0.02 eV.", "lab_check": "We found no measured thermodynamic level or formation energy of this defect in an amorphous film, so those and their trends with composition are unchecked. r²SCAN and HSE06 make H a shallow donor in crystalline ZnO, In₂O₃ and β-Ga₂O₃, as H or muonium is observed to be, while DD-PBE0 and HISS put its (+1/−1) level 0.3 eV under β-Ga₂O₃'s conduction edge. In dense amorphous InGaZnO₄ each method makes the lowest H⁺ stabler than the lowest H⁻ up to the conduction edge, in all eight cells, and in HSE06 no neutral atom was stable at any of 58 sites, as measured carriers and muons imply. A hydroxyl beside two trapped electrons, which was searched after that check, is stabler than the cell's lowest H⁺ at the edge in one of them in DD-PBE0 and HISS, and in none in r²SCAN or HSE06. With no bar set, H⁻'s filled level there (at the 50 or so sites where it stood out from the valence band) was on average 27% shallower in HSE06 than a measured state that grows with H but may be OH's, and 3 to 6% deeper in HISS and DD-PBE0. Five of hydrogen's harmonic wavenumbers in crystalline ZnO and In₂O₃ were 5.3% from measured ones in r²SCAN (root mean square, with the stretches' anharmonicity taken out), which just misses our bar of 5%. HSE06's gap of amorphous InGaZnO₄ is 21% under measured ones, and DD-PBE0's and HISS's are 8 to 9% over.", "cell": {"name": "cell 7", "atoms": "In54 Ga18 O108", "side_Å": 13.26, "film's_density_g/cm³": 6.51, "defects_per_cm³": "4e+20"}, "table_in_r²SCAN": {"columns": "the O and its metals; and at its lowest minimum, H's distances to that O and to the next in Å, the furthest move of an atom of the film in Å, and the energy. Energies are in eV, over the table's lowest.", "rows": ["72 In4 0.987 1.86 1.0 0.66", "73 InGa2 1.079 1.36 0.6 0.35", "74 In2Ga 1.039 1.42 0.6 0.29", "75 In3Ga 0.977 2.17 0.5 0.74", "76 In3Ga 1.019 1.57 0.8 0.65", "77 In3Ga 0.990 1.78 0.3 1.12", "78 InGa2 0.975 2.17 1.1 0.63", "79 In3Ga 1.001 1.66 0.5 1.17", "80 In3Ga 0.976 2.26 0.7 1.09", "81 In3 0.978 2.09 1.3 0.42", "82 In4 0.992 1.70 0.5 0.19", "83 In4 0.996 1.73 0.4 0.73", "84 In3 1.042 1.43 0.3 0.08", "85 In2Ga 0.988 1.94 0.3 0.27", "86 In4 1.029 1.57 0.3 1.10", "87 In2Ga 0.977 2.21 0.2 0.96", "88 In3Ga 1.006 1.59 0.5 0.89", "89 InGa2 0.982 2.06 0.2 0.59", "90 In2Ga 0.978 2.43 0.2 0.73", "91 In3 1.008 1.66 0.4 0.69", "92 In3Ga 0.989 1.74 0.5 0.91", "93 In4 1.031 1.46 0.4 0.60", "94 InGa2 1.035 1.48 0.5 0.34", "95 In2Ga2 1.016 1.61 1.1 0.52", "96 In3Ga 0.996 1.71 0.6 1.32", "97 In4 1.006 1.61 0.4 0.76", "98 In2Ga 0.974 2.16 0.3 0.77", "99 In3 0.971 2.57 0.3 0.29", "100 In2Ga 0.979 2.18 0.3 0.59", "101 In2Ga2 0.986 1.74 1.1 0.87", "102 In2Ga 0.981 1.92 0.3 0.44", "103 In4 1.063 1.42 1.0 0.76", "104 In4 1.027 1.60 0.4 1.03", "105 InGa2 1.012 1.68 0.5 1.17", "106 In3 0.989 1.79 0.4 0.57", "107 In3 0.975 2.12 0.5 0.53", "108 In2Ga 1.006 1.64 0.9 0.38", "109 In2Ga 1.053 1.53 0.6 0.99", "110 In4 0.971 2.10 1.1 0.73", "111 In4 0.968 2.41 0.4 1.02", "112 In4 1.041 1.48 0.4 0.88", "113 InGa2 1.015 1.69 0.5 1.32", "114 In4 0.984 1.96 0.4 0.93", "115 InGa2 0.976 2.11 1.1 0.70", "116 In4 0.985 2.06 0.7 0.63", "117 In3 0.972 2.40 0.9 0.37", "118 In3Ga 0.990 1.81 0.5 1.02", "119 In2Ga 1.023 1.57 0.8 0.81", "120 In3Ga 1.054 1.40 0.5 0.64", "121 In3Ga 1.057 1.42 1.0 1.20", "122 In4 1.040 1.45 0.3 0.94", "123 In3 1.052 1.39 0.3 0.07", "124 In4 1.002 1.75 0.4 1.43", "125 In3Ga 0.991 1.84 0.9 0.38", "126 In4 1.005 1.71 0.4 1.74", "127 In3 0.971 2.13 1.0 0.66", "128 In3Ga 0.979 2.04 0.8 0.00", "129 In2Ga2 0.990 1.92 0.6 1.75", "130 In3Ga 0.994 1.86 0.5 1.52", "131 In4 0.985 1.92 0.4 1.14", "132 In2Ga2 0.994 1.81 0.8 1.72", "133 In4 1.006 1.69 1.0 0.54", "134 In4 0.974 2.12 1.3 0.37", "135 In2Ga 1.008 1.61 0.9 0.96", "136 In2Ga 0.974 2.33 0.9 0.36", "137 In2Ga2 0.964 2.32 0.9 0.90", "138 In2Ga 0.977 2.16 0.3 0.68", "139 In4 0.982 1.90 0.5 0.41", "140 InGa2 1.000 1.75 1.2 0.50", "141 In2Ga 0.988 1.99 0.8 0.80", "142 In3 0.982 1.96 0.4 0.63", "143 In3Ga 1.004 1.80 0.4 1.49", "144 In2Ga 0.971 2.30 0.2 0.69", "145 In4 1.011 1.63 0.8 0.97", "146 In4 1.004 1.66 0.8 0.82", "147 In4 0.992 1.83 0.8 0.71", "148 In3 1.010 1.69 0.7 0.61", "149 In2Ga2 1.042 1.43 0.6 1.23", "150 In3 0.983 2.01 0.9 0.49", "151 In2Ga 0.985 1.89 0.5 0.89", "152 In3Ga 0.974 2.08 0.6 0.29", "153 In4 1.005 1.68 0.8 0.86", "154 In4 1.005 1.60 0.6 0.06", "155 In2Ga 0.972 2.65 0.3 0.73", "157 In3Ga 0.977 1.86 0.3 0.83", "158 In2Ga 0.971 2.21 0.8 0.73", "159 In3Ga2 0.985 1.97 0.4 1.52", "160 In2Ga2 0.989 1.76 0.9 0.81", "161 In3Ga 0.986 1.82 0.6 0.87", "162 In3Ga 1.022 1.53 0.4 1.31", "163 In4 0.979 1.98 0.6 0.45", "164 In3 0.998 1.78 0.3 0.64", "165 InGa2 0.979 1.88 1.2 0.30", "166 In3 0.979 2.21 0.2 0.29", "167 In3Ga 0.978 2.08 0.5 0.85", "168 In3Ga 0.984 1.87 0.3 0.90", "169 InGa2 0.973 2.15 0.5 0.92", "170 In3Ga 1.003 1.72 0.7 1.38", "171 In4 1.005 1.58 0.5 1.54", "172 In3Ga 1.008 1.58 1.1 0.50", "173 In2Ga 0.972 1.96 0.2 0.71", "174 In4 1.000 1.69 0.8 1.01", "175 InGa2 0.992 1.68 0.5 0.30", "176 In4 1.031 1.55 0.3 0.96", "177 In2Ga 0.982 1.91 1.0 0.55", "178 In3 0.968 2.42 0.3 0.45", "179 In3Ga 0.989 1.92 0.8 1.11"], "mean_eV": 0.77, "standard_deviation_eV": 0.38, "mean_by_metals_eV": {"In3": "0.45 at 15 sites", "InGa2": "0.65 at 11 sites", "In2Ga": "0.67 at 20 sites", "In4": "0.83 at 29 sites", "In3Ga": "0.92 at 24 sites", "In2Ga2": "1.11 at 7 sites"}}, "O_on_which_no_minimum_was_kept": {"In4": 1}, "cell's_gap_eV": {"r²SCAN": 1.27, "HSE06": 2.28, "DD-PBE0": 3.02, "HISS": 3.25, "HSE06, relaxed": 2.34}, "lowest_at_charge_+1": [{"site": "O 128 (In3Ga)", "its_metals_in_the_perfect_film_(and_how_many_O_each_has)": "Ga at 1.98 Å (5 O), In at 2.08 Å (4 O), In at 2.38 Å (6 O), In at 2.48 Å (6 O)", "hydrogen_is": "a hydroxyl", "hydrogen": [{"nearest_O_Å": 0.979, "next_O_Å": 2.04, "between_those_O_Å": 2.96, "nearest_O's_metals": "In at 2.21 Å (6 O), In at 2.22 Å (5 O)", "Bader_charge_e": 0.6}], "H's_wavenumbers_cm⁻¹": [3488, 986, 760], "film's_change": {"furthest_move": "O by 0.85 Å", "move_over_0.5_Å": "1 O and 1 In", "bonds_broken": "1 In–O and 1 Ga–O", "bonds_made": "1 In–O"}, "atoms_within_3.5_Å_xyz": "H 0.00 0.00 0.00; O 0.64 -0.66 0.34; O -0.64 1.59 -1.10; O -2.23 -1.17 -0.26; In 2.23 0.41 1.46; In 1.99 -1.45 -1.22; O 1.16 2.21 1.51; Ga -1.82 -2.24 1.16; In -0.02 1.03 -3.02; In 0.48 3.16 -0.32; O 1.89 0.13 -2.60; In -1.67 -1.94 -2.08; O 3.44 -0.52 0.07", "formation_energy_eV": {"r²SCAN": -1.39, "HSE06": -1.28, "DD-PBE0": -0.97, "HISS": -0.95, "HSE06, relaxed": -1.25}}, {"site": "O 154 (In4)", "its_metals_in_the_perfect_film_(and_how_many_O_each_has)": "In at 2.11 Å (6 O), In at 2.14 Å (5 O), In at 2.15 Å (6 O), In at 2.58 Å (7 O)", "hydrogen_is": "a hydroxyl", "hydrogen": [{"nearest_O_Å": 1.005, "next_O_Å": 1.6, "between_those_O_Å": 2.6, "nearest_O's_metals": "In at 2.24 Å (6 O), In at 2.28 Å (5 O), In at 2.33 Å (6 O)", "Bader_charge_e": 0.62}], "H's_wavenumbers_cm⁻¹": [2913, 1164, 1088], "film's_change": {"furthest_move": "O by 0.59 Å", "move_over_0.5_Å": "1 O", "bonds_broken": "2 In–O", "bonds_made": "1 In–O"}, "atoms_within_3.5_Å_xyz": "H 0.00 0.00 0.00; O -0.44 0.53 0.73; O 0.75 -0.95 -1.04; In 2.15 0.77 -1.20; In -0.41 -1.25 2.23; In -2.10 1.49 -0.50; O 0.35 1.93 -1.76; In 0.67 2.44 1.12; O 2.40 1.27 0.92; O 1.53 -1.84 1.58; O -3.18 -0.02 0.40; In -1.48 -2.78 -0.73; O -1.99 0.87 -2.43; In 2.21 -2.40 -0.29; O -1.68 -2.57 1.26; In 0.50 -1.28 -3.07", "formation_energy_eV": {"r²SCAN": -1.34, "HSE06": -1.25, "DD-PBE0": -0.93, "HISS": -0.96, "HSE06, relaxed": -1.22}}], "lowest_H⁻_at_charge_−1,_from_178_starts": [{"hydrogen_is": "H on metal", "hydrogen": [{"nearest_O_Å": 2.603, "its_metals": "In at 1.81 Å (5 O), In at 2.35 Å (4 O)", "Bader_charge_e": -0.43}], "H's_wavenumbers_cm⁻¹": [1479, 756, 661], "film's_change": {"furthest_move": "O by 0.70 Å", "move_over_0.5_Å": "2 O", "bonds_broken": "1 In–O", "bonds_made": "1 In–O"}, "atoms_within_3.5_Å_xyz": "H 0.00 0.00 0.00; In 1.66 -0.71 -0.16; In -1.83 -1.22 -0.82; In -0.22 1.72 -1.76; O -0.91 2.44 0.06; O -0.10 -2.32 -1.18; O 1.85 0.86 -1.70; O -0.19 -0.59 2.61; O -2.62 -0.42 0.86; O -1.75 0.27 -2.26; In 1.27 0.84 2.68; O 2.78 0.35 1.35; Ga -1.91 -1.28 2.35; O 1.89 -2.37 1.34; O -1.15 -2.90 1.45", "formation_energy_eV": {"r²SCAN": 1.17, "HSE06": 1.04, "DD-PBE0": 0.71, "HISS": 0.6, "HSE06, relaxed": 1.0}}, {"hydrogen_is": "H on metal", "hydrogen": [{"nearest_O_Å": 2.538, "its_metals": "In at 1.87 Å (5 O), In at 1.91 Å (5 O)", "Bader_charge_e": -0.46}], "H's_wavenumbers_cm⁻¹": [1625, 791, 672], "film's_change": {"furthest_move": "O by 0.86 Å", "move_over_0.5_Å": "2 O and 2 In", "bonds_broken": "3 In–O and 1 Ga–O", "bonds_made": "3 In–O"}, "atoms_within_3.5_Å_xyz": "H 0.00 0.00 0.00; In 0.88 -1.30 1.03; In -0.33 1.45 -1.20; O -0.53 2.36 0.78; O 0.87 -2.27 -0.85; O -2.06 0.42 -1.64; O 1.15 0.52 2.37; O 2.02 1.84 -0.55; O -2.32 -0.26 1.59; O 0.59 -0.01 -2.78; O 2.76 -0.76 -0.11; Ga 1.91 -1.03 -1.89; Ga 1.69 1.96 1.31; Ga -1.88 1.52 1.82; O -0.57 -2.55 1.88; Ga -3.09 -1.20 0.14", "formation_energy_eV": {"r²SCAN": 1.43, "HSE06": 1.36, "DD-PBE0": 1.03, "HISS": 1.01, "HSE06, relaxed": 1.3}}], "level_(+1/−1)_with_H⁻_alone_at_−1,_from_the_conduction_edge_eV": {"r²SCAN": 1.28, "HSE06": 1.16, "DD-PBE0": 0.84, "HISS": 0.78, "HSE06, relaxed": 1.12}, "methods_agree_on_its_sign": true, "lowest_hydroxyls_beside_two_trapped_electrons_at_charge_−1,_from_379_starts": [{"hydrogen_is": "a hydroxyl", "hydrogen": [{"nearest_O_Å": 0.977, "next_O_Å": 1.99, "between_those_O_Å": 2.63, "nearest_O's_metals": "Ga at 1.85 Å (4 O), In at 2.27 Å (6 O), In at 2.40 Å (6 O)", "Bader_charge_e": 0.62}], "trapped_electrons": {"of_the_highest_filled_level": "Ga with 3 O has 17% (and gains 0.58 e), In with 5 O has 5% (and gains 0.16 e)", "closest_of_those_metals": "Ga–In at 2.96 Å, against 4.70 in the perfect film"}, "H's_wavenumbers_cm⁻¹": [3549, 1051, 641], "film's_change": {"furthest_move": "Ga by 2.32 Å", "move_over_0.5_Å": "1 Ga, 2 In and 1 O", "bonds_broken": "1 In–O and 3 Ga–O", "bonds_made": "3 In–O and 1 Ga–O"}, "atoms_within_3.5_Å_xyz": "H 0.00 0.00 0.00; O -0.86 0.13 0.45; O 0.52 1.11 -1.57; Ga -1.65 -1.53 0.63; O 1.58 -1.17 1.42; In -1.69 1.57 -1.29; O -0.70 -2.58 -0.47; In -0.67 1.75 2.03; O 1.93 -1.52 -1.38; Ga 1.81 2.25 -0.92; O -1.12 2.83 0.30; In 1.17 -0.10 -3.11; In 3.24 -0.71 0.14; O -2.54 -0.11 -2.20; O 1.40 2.33 2.00; In 1.25 -3.19 0.11", "formation_energy_eV": {"r²SCAN": 0.51, "HSE06": 0.54, "DD-PBE0": 0.29, "HISS": 0.62, "HSE06, relaxed": 0.32}, "notes": ["Here, in r²SCAN, HSE06 and HISS, the highest filled level lies over the conduction edge or within 0.3 eV of it, so in a larger cell the band may take its electrons.", "Converging it again in HSE06 moved an atom by 0.7 Å, to another structure, whose energy is the one given.", "The film doesn't go back once this form is undone, but in r²SCAN stays 0.54 eV over where it began, which could hide a gain of its own."]}, {"hydrogen_is": "a hydroxyl", "hydrogen": [{"nearest_O_Å": 1.0, "next_O_Å": 1.64, "between_those_O_Å": 2.59, "nearest_O's_metals": "In at 2.12 Å (6 O), In at 2.33 Å (6 O), In at 2.52 Å (6 O)", "Bader_charge_e": 0.6}], "trapped_electrons": {"of_the_highest_filled_level": "In with 5 O has 23% (and gains 0.68 e), In with 5 O has 14% (and gains 0.33 e)", "closest_of_those_metals": "In–In at 2.90 Å, against 3.58 in the perfect film"}, "H's_wavenumbers_cm⁻¹": [3003, 1274, 859], "film's_change": {"furthest_move": "O by 1.84 Å", "move_over_0.5_Å": "5 O and 2 In", "bonds_broken": "5 In–O and 1 Ga–O", "bonds_made": "6 In–O"}, "atoms_within_3.5_Å_xyz": "H 0.00 0.00 0.00; O -0.88 0.19 -0.43; O 1.32 0.26 0.93; In 0.28 1.95 -1.43; In -2.05 -1.19 0.68; Ga 0.50 1.58 2.01; O -0.52 -2.37 1.38; O 0.10 2.77 0.56; In 1.22 -1.56 2.08; O 2.20 0.92 -1.83; In 2.95 -0.67 -0.53; O -0.30 0.86 -3.09; In -1.71 -0.62 -2.67", "formation_energy_eV": {"r²SCAN": 0.8, "HSE06": 0.54, "DD-PBE0": 0.22, "HISS": 0.15, "HSE06, relaxed": 0.48}, "notes": ["Here, in r²SCAN, the highest filled level lies over the conduction edge or within 0.3 eV of it, so in a larger cell the band may take its electrons.", "The film doesn't go back once this form is undone, but in r²SCAN stays 1.20 eV over where it began, which could hide a gain of its own."]}, {"hydrogen_is": "a hydroxyl", "hydrogen": [{"nearest_O_Å": 0.973, "next_O_Å": 2.4, "between_those_O_Å": 3.25, "nearest_O's_metals": "In at 2.16 Å (6 O), In at 2.24 Å (4 O)", "Bader_charge_e": 0.57}], "trapped_electrons": {"of_the_highest_filled_level": "In with 4 O has 21% (and gains 0.56 e), In with 4 O has 18% (and gains 0.50 e)", "closest_of_those_metals": "In–In at 2.88 Å, against 3.36 in the perfect film"}, "H's_wavenumbers_cm⁻¹": [3620, 929, 735], "film's_change": {"furthest_move": "O by 1.63 Å", "move_over_0.5_Å": "1 O and 1 In", "bonds_broken": "2 In–O"}, "atoms_within_3.5_Å_xyz": "H 0.00 0.00 0.00; O 0.73 0.59 0.25; O -0.78 -1.63 -1.58; O -2.19 1.16 -0.27; O 0.84 -2.20 0.88; In 1.58 -0.53 1.89; O -0.57 -0.09 2.52; Ga -0.81 2.45 -0.66; O 0.05 1.66 -2.11; In 2.17 1.16 -1.38; In 1.12 -2.34 -1.21; O 1.66 -0.66 -2.39; In -2.25 0.99 1.84; In -0.51 -0.18 -3.10; O -1.07 3.04 1.22", "formation_energy_eV": {"r²SCAN": 0.9, "HSE06": 0.64, "DD-PBE0": 0.32, "HISS": 0.31, "HSE06, relaxed": 0.59}}], "that_level_with_the_lower_of_H⁻_and_a_hydroxyl_beside_two_trapped_electrons_eV": {"r²SCAN": 0.95, "HSE06": 0.91, "DD-PBE0": 0.59, "HISS": 0.55, "HSE06, relaxed": 0.78}, "methods_agree_on_that_one's_sign": true, "note_on_it": "In r²SCAN it rests on a shallow trap, whose electrons the band may take in a larger cell.", "notes": ["The defect was undone at 64 minima of charge +1, and the film gained under 0.05 eV at each."], "run_times": ["rough r²SCAN relaxations of a search, in our DFT code, 41 runs (181 atoms): 194 to 545 s each on 8 vCPUs (AMD EPYC).", "rough r²SCAN relaxations of a search, in our DFT code, 44 runs (180 to 181 atoms): 9 to 62 s each on one H200.", "r²SCAN single points at the search's sites, with the search for lower states, in our DFT code, 5 runs (181 atoms): 56 to 123 s each on one H200.", "r²SCAN single points at the search's sites, with the search for lower states, in our DFT code (181 atoms): 11 s on one H100.", "r²SCAN relaxation and single point, in our DFT code, 9 runs (180 to 181 atoms): 12 to 24 s each on one H200.", "single points in HSE06, DD-PBE0, HISS, with the search for lower states, in our DFT code, 20 runs (180 to 181 atoms): 40 to 62 s each on one H200.", "HSE06 relaxation and single point, in our DFT code, 9 runs (180 to 181 atoms): 21 to 35 s each on one H200.", "single points in r²SCAN, HSE06, DD-PBE0, HISS, with the search for lower states, in our DFT code (180 atoms): 154 s on one H200.", "single points in HSE06, with the search for lower states, in our DFT code (180 atoms): 47 s on one H200.", "the whole cell's rough r²SCAN force constants, by finite differences, in our DFT code, 17 runs (181 atoms): 137 to 197 s each on one H200.", "r²SCAN saddle search and single point, in our DFT code, 11 runs (181 atoms): 13 to 23 s each on one H200.", "HSE06 saddle search and single point, in our DFT code, 11 runs (181 atoms): 31 to 47 s each on one H200.", "the molecule H₂ in each method, in our DFT code (2 atoms): 44 s on one H200.", "r²SCAN saddle search and single point, in our DFT code, 3 runs (181 atoms): 249 to 413 s each on 8 vCPUs (AMD EPYC, Intel Xeon).", "single points in HSE06, DD-PBE0, HISS, with the search for lower states, in our DFT code, 4 runs (181 atoms): 42 to 59 s each on one H100.", "HSE06 saddle search and single point, in our DFT code, 3 runs (181 atoms): 34 to 56 s each on one H100.", "the whole cell's rough r²SCAN force constants, by finite differences, in our DFT code, 3 runs (181 atoms): 160 to 167 s each on one H100.", "r²SCAN force constants by finite differences, in our DFT code, 8 runs (181 atoms): 15 to 23 s each on one H200.", "rough r²SCAN relaxations of a search, in our DFT code, 100 runs (180 to 181 atoms): 128 to 2,823 s each on 4 vCPUs (AMD EPYC, Intel Xeon).", "r²SCAN relaxation and single point, in our DFT code, 5 runs (180 to 181 atoms): 214 to 894 s each on 8 vCPUs (AMD EPYC, Intel Xeon).", "HSE06 relaxation and single point, in our DFT code (181 atoms): 31 s on one H100.", "r²SCAN force constants by finite differences, in our DFT code, 3 runs (181 atoms): 348 to 956 s each on 8 vCPUs (AMD EPYC, Intel Xeon).", "single points in HSE06, DD-PBE0, HISS, with the search for lower states, in our DFT code, 2 runs (181 atoms): 1,291 to 1,593 s each on 16 vCPUs (AMD EPYC, Intel Xeon).", "HSE06 relaxation and single point, in our DFT code, 2 runs (181 atoms): 574 to 1,407 s each on 16 vCPUs (AMD EPYC, Intel Xeon)."]}